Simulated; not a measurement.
{"formula": "BaAg2GaTe4", "space_group": "I-42m", "property": "relaxed structure and formation energy", "method": {"name": "r²SCAN+rVV10", "program": "dft"}, "notes": ["A learned potential took the relaxation's first steps, and DFT finished it. No distortion of lower symmetry was looked for, except any that an order of spins or orbitals brings, so the crystal may be unstable against one.", "The values with spin–orbit coupling rest on a further run, with no atom moved. All the others leave it out.", "The hull is built from a list of measured and predicted phases of these elements, in the same method. Most of those were relaxed by a learned potential and then loosely by DFT, which in a few left the potential's cell as it was.", "In our tests the cohesive energies of 22 transition metals missed by 0.4 eV per atom on average, and a compound carries its elements' errors in proportion.", "The states at the Fermi level are averaged over about 0.1 eV.", "Our list of phases has no other structure of this formula, so none was compared."], "values": {"formation_energy_eV_per_atom": -0.668, "energy_above_hull_meV_per_atom": 45, "cohesive_energy_eV_per_atom": 3.37, "band_gap_eV": 0.0, "states_at_fermi_level_per_eV_per_atom": 0.42, "unenhanced_sommerfeld_coefficient_mJ_per_K2_per_mol_of_atoms": 0.99, "density_g_per_cm3": 6.24, "volume_Å3_per_atom": 31.06, "magnetic_order": "none", "formation_energy_with_spin_orbit_eV_per_atom": -0.664, "band_gap_with_spin_orbit_eV": 0.0, "states_at_fermi_level_with_spin_orbit_per_eV_per_atom": 0.42, "dimensions_of_bonding": 3, "is_polar": false, "nearest_neighbours_Å": {"Ga–Te": 2.61, "Ag–Te": 2.83, "Ba–Te": 3.53}, "neighbours": {"Ag": "4 Te at 2.83 Å [AgTe₄, with angles of 93 and 152°]", "Ba": "8 Te (4 at 3.53 and 4 at 3.57 Å) [BaTe₈ triangular dodecahedron]", "Ga": "4 Te at 2.61 Å [GaTe₄ tetrahedron]", "Te": "1 Ga at 2.61 Å, 2 Ag at 2.83 Å and 2 Ba at 3.53 and 3.57 Å"}, "lowest_mixture_of_other_formulas": [{"formula": "Ba3Ag2Te6", "space_group": "Imm2", "share_of_atoms": 0.344, "formation_energy_eV_per_atom": -1.217, "structure_is_from": "our own calculations"}, {"formula": "AgGaTe2", "space_group": "I-42d", "share_of_atoms": 0.25, "formation_energy_eV_per_atom": -0.301, "structure_is_from": "the Materials Project"}, {"formula": "BaGa2Te4", "space_group": "P4/nbm", "share_of_atoms": 0.219, "formation_energy_eV_per_atom": -0.932, "structure_is_by_analogy": true}, {"formula": "Ag2Te", "space_group": "P2_1/c", "share_of_atoms": 0.188, "formation_energy_eV_per_atom": -0.081, "structure_is_from": "the Materials Project"}], "energy_above_that_mixture_meV_per_atom": 45}, "structure": {"cell": {"a": 7.615, "c": 8.569}, "sites": [["Ag", "4d", 0, 0.5, 0.25], ["Ba", "2a", 0, 0, 0], ["Ga", "2b", 0, 0, 0.5], ["Te", "8i", 0.2016, 0.2016, 0.3303]], "relaxed_in": "r²SCAN+rVV10", "before_relaxation": {"source": "a calculated one from the Alexandria database", "space_group": "I-42m", "cell": {"a": 7.688, "c": 8.821}, "sites": [["Ag", "4d", 0, 0.5, 0.25], ["Ba", "2a", 0, 0, 0], ["Ga", "2b", 0, 0, 0.5], ["Te", "8i", 0.2006, 0.2006, 0.3287]]}}, "notes_on_the_results": {"notes": ["Through its 4 Te, Ag shares edges with 4 Ba, and corners with 4 Ag (Ag–Te–Ag 144°) and 4 Ga. Through its 8 Te, Ba shares edges with 8 Ag and 2 Ga, and corners with 8 Ba and 4 Ga. Through its 4 Te, Ga shares edges with 2 Ba, and corners with 8 Ag and 4 Ba.", "The formation energy is relative to fcc Ag, bcc Ba, α-Ga and trigonal Te.", "No lower state came from starting with parallel or opposed spins."], "on_the_method": {"known_error": "On compounds with a large volume per atom in our tests, it missed measured formation enthalpies by 0.06 eV per atom and volumes by 1.7% on average. Its competing phases and elements may have used any of our builds. Put on one zero, their energies agreed within 0.13 meV per atom in nine of ten, but about one magnetic run in fifty ended in another state."}}, "run_times": {"relaxation_and_ground_state": ["The learned potential PET-MAD, first guess at the structure, which DFT may not use (8 atoms): 10 s on 4 vCPUs (AMD EPYC).", "r²SCAN+rVV10 single point, 8 runs (8 atoms): from 12 s (5×5×5 k-mesh, light settings) to 26 s (5×5×5 k-mesh, spin-polarised, light settings) on 4 vCPUs (AMD EPYC), summing to 2.7 min.", "r²SCAN+rVV10 single point, 3 runs (16 atoms, 64 k-points, spin-polarised, light settings): 10 to 19 s each on 16 vCPUs (AMD EPYC), summing to 43 s.", "r²SCAN+rVV10 relaxation (8 atoms, 192 k-points, 6 steps): 14 s on 16 vCPUs (AMD EPYC).", "r²SCAN+rVV10 single point with band energies (8 atoms, 192 k-points, bands at 94 k-points): 16 s on 16 vCPUs (AMD EPYC).", "r²SCAN+rVV10 single point with density of states (8 atoms, 5×5×5 k-mesh, 10×10×10 k-mesh for the density of states): 13 s on 16 vCPUs (AMD EPYC).", "r²SCAN+rVV10+SOC single point with density of states (8 atoms, 5×5×5 k-mesh, 10×10×10 k-mesh for the density of states): 34 s on 16 vCPUs (AMD EPYC).", "Together these used 43 vCPU-minutes."]}}